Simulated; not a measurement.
{"formula": "YbFe4Cm3O12", "space_group": "Pm", "property": "relaxed structure and formation energy", "method": {"name": "r²SCAN+U (U = 2.5 eV on Fe)", "program": "dft", "known_error": "On oxides and halides with a U in our tests, it missed measured formation enthalpies by 0.03 eV per atom and volumes by 1% on average."}, "notes": ["DFT took every step of the relaxation. No distortion of lower symmetry was looked for, except any that an order of spins or orbitals brings, so the crystal may be unstable against one.", "The values with spin–orbit coupling rest on a further run, with no atom moved and the spins started along c. All the others leave it out. With Pa to Cm we haven't tested the coupling's effect on the formation energy against measurement, and it can differ much between functionals and between programs.", "The hull is built from a list of measured and predicted phases of these elements, in the same method. Most of those were relaxed by a learned potential and then loosely by DFT, which in a few left the potential's cell as it was.", "The energies of the metals with a U, and of O₂, F₂ and Cl₂, each have a shift that is fitted to measured formation enthalpies.", "The density takes Cm's mass number as 247.", "A label such as Fe1 counts that element's sites, in the structure's order.", "Our list of phases has no other structure of this formula, so none was compared.", "Nearly all the compounds of Cm from which the hull is built are copies of like elements' compounds, so a missing competing phase is likelier than usual.", "r²SCAN binds trivalent Yb too weakly, by about 0.6 eV for each Yb atom beyond its usual error, and divalent YbCl₂ by 0.4, in our tests against measurement. It also puts Yb's filled 4f levels too high, which narrows the gap of a compound of divalent Yb or closes it.", "Curium has no stable isotope, so this crystal is radioactive.", "Its two gaps alone don't show whether spin–orbit coupling has inverted the bands.", "Beside the open 4f shell of trivalent Ce, Eu or Yb, the gap in r²SCAN+U usually opens at the 4f levels, and was 4 to 8 times too narrow in our tests on five oxides.", "With spin–orbit coupling a gap in r²SCAN+U is usually too narrow, unless the bands are inverted, so it needn't be nearer the real one than the gap without.", "r²SCAN+U can choose the wrong magnetic order, or give one to a crystal that really has none."], "caution": "Some of these results are doubtful; see the notes after them.", "values": {"formation_energy_eV_per_atom": -2.691, "energy_above_hull_meV_per_atom": 9, "band_gap_eV": 0.34, "gap_is_direct": false, "least_direct_gap_eV": 0.38, "density_g_per_cm3": 9.48, "volume_Å3_per_atom": 11.65, "magnetic_order": "ferrimagnetic", "kind_of_order_is_decided_in_this_method": true, "net_moment_μB_per_formula_unit": 6.0, "formation_energy_with_spin_orbit_eV_per_atom": -2.687, "band_gap_with_spin_orbit_eV": 0.1, "dimensions_of_bonding": 3, "is_polar": true, "nearest_neighbours_Å": {"Fe–O": 1.99, "Yb–O": 2.2, "Cm–O": 2.31}, "neighbours": {"Yb": "8 O at 2.20 to 2.68 Å [1 more O at 3.28 Å]", "Fe1 and Fe2": "6 O at 1.99 to 2.06 Å [FeO₆ octahedron, angles 87 to 93°]", "Cm1, Cm2 and Cm3": "8 O at 2.31 to 2.75 Å [1 more O at 3.14 to 3.18 Å]", "O1 and O2": "2 Fe at 1.99 to 2.01 Å, 1 Yb at 2.20 to 2.27 Å and 1 Cm at 2.32 to 2.41 Å", "O3 and O4": "2 Fe at 2.02 Å (149 to 150° apart) and 2 Cm at 2.31 to 2.40 Å", "O5": "2 Fe at 2.01 and 2.04 Å (148° apart), 2 Cm at 2.35 and 2.55 Å and 1 Yb at 2.68 Å", "O6": "2 Fe at 2.01 and 2.03 Å (147° apart) and 3 Cm (1 at 2.34, 1 at 2.59 and 1 at 2.68 Å)", "O7": "2 Fe at 2.01 and 2.02 Å (149° apart), 2 Cm at 2.35 and 2.75 Å and 1 Yb at 2.51 Å", "O8": "2 Fe at 2.03 and 2.06 Å (145° apart), 1 Yb at 2.28 Å and 2 Cm at 2.56 and 2.74 Å"}, "shortest_distances_of_other_pairs_Å": {"Yb–Fe": 3.1, "Fe–Cm": 3.12, "Cm–Cm": 3.75, "Yb–Cm": 3.76, "Fe–Fe": 3.8}, "lowest_mixture_of_other_formulas": [{"formula": "Fe5Cm3O12", "space_group": "Ia-3d", "share_of_atoms": 0.5, "formation_energy_eV_per_atom": -2.473, "structure_is_by_analogy": true}, {"formula": "FeCmO3", "space_group": "Pnma", "share_of_atoms": 0.375, "formation_energy_eV_per_atom": -2.718, "structure_is_by_analogy": true}, {"formula": "Yb2O3", "space_group": "Ia-3", "share_of_atoms": 0.125, "formation_energy_eV_per_atom": -3.558, "structure_is_from": "the Materials Project"}], "energy_above_that_mixture_meV_per_atom": 9}, "structure": {"cell": {"a": 5.372, "b": 7.717, "c": 5.621, "beta": 90.27}, "sites": [["Yb", "1a", 0.0035, 0, -0.0023], ["Fe", "2c", 0.0189, 0.2474, 0.4327], ["Fe", "2c", 0.5181, 0.2465, 0.9322], ["Cm", "1a", 0.5333, 0, 0.492], ["Cm", "1b", 0.0334, 0.5, 0.8744], ["Cm", "1b", 0.5018, 0.5, 0.3707], ["O", "1a", 0.114, 0, 0.3886], ["O", "1a", 0.4004, 0, 0.9004], ["O", "1b", 0.6122, 0.5, 0.9572], ["O", "1b", 0.9225, 0.5, 0.4618], ["O", "2c", 0.2181, 0.2986, 0.1332], ["O", "2c", 0.3222, 0.2985, 0.6304], ["O", "2c", 0.721, 0.1963, 0.227], ["O", "2c", 0.8254, 0.191, 0.7383]], "relaxed_in": "r²SCAN+U (U = 2.5 eV on Fe)", "before_relaxation": {"source": "a guess, made by putting other elements into another crystal's structure, with its cell estimated from like compounds, by learned potentials and a fit to DFT's volumes", "space_group": "Pm", "cell": {"a": 5.348, "b": 7.697, "c": 5.631, "beta": 90.03}, "sites": [["Yb", "1a", 0, 0, 0], ["Fe", "2c", 0.0182, 0.2481, 0.4311], ["Fe", "2c", 0.5181, 0.2475, 0.9322], ["Cm", "1a", 0.5344, 0, 0.4989], ["Cm", "1b", 0.036, 0.5, 0.8651], ["Cm", "1b", 0.4999, 0.5, 0.3632], ["O", "1a", 0.1236, 0, 0.3887], ["O", "1a", 0.4001, 0, 0.8955], ["O", "1b", 0.623, 0.5, 0.9634], ["O", "1b", 0.9124, 0.5, 0.4665], ["O", "2c", 0.2123, 0.3047, 0.1284], ["O", "2c", 0.3255, 0.3035, 0.6268], ["O", "2c", 0.7127, 0.1937, 0.2331], ["O", "2c", 0.827, 0.1906, 0.7391]]}}, "notes_on_the_results": {"notes": ["Through its 8 O, Yb shares faces with 2 Fe, edges with 4 Fe and 4 Cm, and corners with 2 Fe and 6 Cm. Through its 6 O, Fe1 shares faces with 1 Yb and 1 Cm, edges with 4 Cm, and corners with 1 Yb, 6 Fe (Fe–O–Fe 145 to 149°) and 1 Cm. Through its 6 O, Fe2 shares faces with 2 Cm, edges with 2 Yb and 2 Cm, and corners with 6 Fe (Fe–O–Fe 142 to 150°) and 2 Cm. Through its 8 O, Cm1 shares faces with 2 Fe, edges with 2 Yb, 4 Fe and 2 Cm, and corners with 2 Yb, 2 Fe and 4 Cm. Through its 8 O, Cm2 shares faces with 2 Fe, edges with 2 Yb, 4 Fe and 2 Cm, and corners with 2 Fe and 6 Cm. Through its 8 O, Cm3 shares faces with 2 Fe, edges with 4 Fe and 4 Cm, and corners with 4 Yb, 2 Fe and 2 Cm.", "The formation energy is relative to fcc Yb, Fe's fitted energy, antiferromagnetic distorted double hcp Cm and O₂'s fitted energy.", "The relaxed crystal is itself among the listed phases, one built by analogy with a form of Gd₃YFe₄O₁₂.", "Occupations of the d shells' natural orbitals, out of 1 for each spin, with U = 2.5 eV on Fe: Fe1, majority 1.00 × 3, 0.99 × 2 and minority 0.28, 0.27, 0.10 × 2, 0.09; Fe2, majority 1.00 × 3, 0.99 × 2 and minority 0.28, 0.27, 0.10, 0.09 × 2.", "The electrons with a U may settle in several states, and this is the lowest that a search found in this cell.", "The band gap is indirect, from a point near k = (0.11, 0.38, −0.49) to the zone-boundary point k = (0.5, 0.5, −0.5). Both edges of the gap belong to the majority spin. The least direct gap within one spin lies at a point near k = (0.14, 0.32, 0.5). Here k is in the reciprocal axes of the conventional cell."]}, "run_times": {"relaxation_and_ground_state": ["r²SCAN+U single point, 5 runs (20 atoms, spin-polarised): from 2.6 min (24 k-points, light settings) to 16 min (36 k-points) on 4 vCPUs (Intel Xeon), summing to 34 min.", "r²SCAN+U single point, 75 runs (spin-polarised): from 91 s (20 atoms, 72 k-points, light settings) to 23 min (40 atoms, 48 k-points, light settings) on 16 vCPUs (Intel Xeon), summing to 7.1 h.", "r²SCAN+U single point, 5 runs (40 atoms, spin-polarised, light settings): from 3.3 min (36 k-points) to 34 min (48 k-points) on 32 vCPUs (Intel Xeon), summing to 2.1 h.", "r²SCAN+U search for the lowest filling of the orbitals, 3 runs (20 atoms, 12 k-points, spin-polarised, light settings): 3.5 to 13 min each on 4 vCPUs (Intel Xeon), summing to 23 min.", "r²SCAN+U relaxation, with its SCF unconverged, 4 runs (20 atoms, spin-polarised): from 6.2 min (72 k-points) to 15 min (180 k-points) on 16 vCPUs (Intel Xeon), summing to 38 min.", "r²SCAN+U relaxation, 2 runs (20 atoms, spin-polarised, 8 steps): 22 min (168 k-points) and 48 min (180 k-points) on 32 vCPUs (Intel Xeon).", "r²SCAN+U relaxation, 3 runs (20 atoms, 72 k-points, spin-polarised): from 14 min (7 steps) to 34 min (9 steps) on 16 vCPUs (Intel Xeon), summing to 67 min.", "r²SCAN+U single point, with its SCF unconverged, 4 runs (40 atoms, spin-polarised, light settings): from 11 min (48 k-points) to 22 min (45 k-points) on 16 vCPUs (Intel Xeon), summing to 61 min.", "r²SCAN+U single point with band energies, 4 runs (20 atoms, spin-polarised): from 3.9 min (60 k-points, bands at 21 k-points) to 17 min (168 k-points, bands at 278 k-points) on 16 vCPUs, summing to 38 min.", "r²SCAN+U+SOC single point with band energies, 2 runs (20 atoms, 60 k-points): 32 min (bands at 21 k-points) and 33 min (with a search for the band edges over many further k-points) on 16 vCPUs.", "Together these used 293 vCPU-hours."]}}